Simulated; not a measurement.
{"formula": "SrMgCr(PO4)2", "space_group": "P-1", "property": "relaxed structure and formation energy", "method": {"name": "r²SCAN+U (U = 1 eV on Cr)", "program": "dft", "known_error": "On oxides and halides with a U in our tests, it missed measured formation enthalpies by 0.03 eV per atom and volumes by 1% on average. Its competing phases and elements may have used any of our builds. Put on one zero, their energies agreed within 0.13 meV per atom in nine of ten, but about one magnetic run in fifty ended in another state."}, "notes": ["The hull is built from a list of measured and predicted phases of these elements, in the same method. Most of those were relaxed by a learned potential and then loosely by DFT, which in a few left the potential's cell as it was.", "The energies of the metals with a U, and of O₂, F₂ and Cl₂, each have a shift that is fitted to measured formation enthalpies.", "A label such as P1 counts that element's sites, in the structure's order.", "Our list of phases has no other structure of this formula, so none was compared.", "The relaxed crystal is itself among the listed phases, one from the Materials Project.", "In our tests on oxides, the gap in r²SCAN with a U missed measured ones by 0.5 eV on average, and was about as often too wide as too narrow.", "r²SCAN+U can choose the wrong magnetic order, or give one to a crystal that really has none."], "caution": "Some of these results are doubtful; see the notes after them.", "structure": {"cell": {"a": 5.649, "b": 6.592, "c": 9.251, "alpha": 109.32, "beta": 102.17, "gamma": 98.69}, "sites": [["Sr", "2i", 0.2341, 0.2033, 0.4415], ["Mg", "2i", 0.5052, 0.4187, 0.1485], ["Cr", "2i", 0.1392, 0.8537, 0.0441], ["P", "2i", 0.1165, 0.5781, 0.2614], ["P", "2i", 0.3402, 0.0246, 0.7951], ["O", "2i", 0.121, 0.9311, 0.8486], ["O", "2i", 0.1303, 0.411, 0.0997], ["O", "2i", 0.1352, 0.4777, 0.7043], ["O", "2i", 0.1593, 0.8086, 0.2539], ["O", "2i", 0.2488, 0.9895, 0.6208], ["O", "2i", 0.3407, 0.5581, 0.3797], ["O", "2i", 0.4544, 0.1069, 0.1773], ["O", "2i", 0.4554, 0.2731, 0.904]], "relaxed_in": "r²SCAN+U (U = 1 eV on Cr)", "before_relaxation": {"source": "a calculated one from the Materials Project", "space_group": "P-1", "cell": {"a": 5.659, "b": 6.848, "c": 9.375, "alpha": 109.7, "beta": 102.23, "gamma": 98.62}, "sites": [["Sr", "2i", 0.2429, 0.1975, 0.4454], ["Mg", "2i", 0.4927, 0.392, 0.1484], ["Cr", "2i", 0.141, 0.8436, 0.0485], ["P", "2i", 0.1092, 0.5766, 0.2648], ["P", "2i", 0.3377, 0.0228, 0.7983], ["O", "2i", 0.1214, 0.9289, 0.8532], ["O", "2i", 0.1332, 0.4159, 0.1048], ["O", "2i", 0.1533, 0.4777, 0.7128], ["O", "2i", 0.1615, 0.8023, 0.2602], ["O", "2i", 0.2383, 0.9979, 0.6272], ["O", "2i", 0.3205, 0.5552, 0.39], ["O", "2i", 0.4532, 0.1079, 0.1878], ["O", "2i", 0.464, 0.2591, 0.9143]]}}, "values": {"formation_energy_eV_per_atom": -2.823, "energy_above_hull_meV_per_atom": 30, "band_gap_eV": 2.63, "gap_is_direct": true, "least_direct_gap_eV": 2.63, "density_g_per_cm3": 3.81, "volume_Å3_per_atom": 11.87, "magnetic_order": "antiferromagnetic", "kind_of_order_is_decided_in_this_method": true, "net_moment_μB_per_formula_unit": 0.0, "dimensions_of_bonding": 3, "is_polar": false, "nearest_neighbours_Å": {"P–O": 1.51, "Cr–O": 1.98, "Mg–O": 2.06, "Sr–O": 2.5}, "neighbours": {"Sr": "8 O at 2.50 to 2.90 Å [1 more O at 3.44 Å]", "Mg": "6 O at 2.06 to 2.47 Å", "Cr": "6 O (4 at 1.98 to 2.07 and 2 at 2.34 to 2.56 Å) and 1 Cr at 2.88 Å", "P1 and P2": "4 O at 1.51 to 1.58 Å", "O1": "1 P at 1.55 Å, 2 Cr at 2.02 and 2.34 Å and 1 Sr at 2.76 Å", "O2": "1 P at 1.56 Å, 1 Cr at 1.98 Å and 1 Mg at 2.06 Å", "O3": "1 P at 1.54 Å, 1 Mg at 2.06 Å and 1 Sr at 2.73 Å", "O4": "1 P at 1.53 Å, 1 Cr at 2.04 Å (P–O–Cr 122°) and 1 Sr at 2.52 Å", "O5": "1 P at 1.51 Å and 2 Sr at 2.50 and 2.68 Å", "O6": "1 P at 1.54 Å, 1 Mg at 2.47 Å and 2 Sr at 2.54 and 2.60 Å", "O7": "1 P at 1.58 Å, 1 Cr at 2.07 Å, 1 Mg at 2.14 Å and 1 Sr at 2.90 Å", "O8": "1 P at 1.56 Å, 2 Mg at 2.08 and 2.23 Å and 1 Cr at 2.56 Å"}, "shortest_distances_of_other_pairs_Å": {"Cr–P": 2.86, "Mg–Mg": 3.26, "Mg–Cr": 3.3, "Sr–Cr": 3.51, "Sr–Mg": 3.61}, "lowest_mixture_of_other_formulas": [{"formula": "SrMg3(P2O7)2", "space_group": "P2_1/c", "share_of_atoms": 0.508, "formation_energy_eV_per_atom": -2.939, "structure_is_by_analogy": true}, {"formula": "Sr3(PO4)2", "space_group": "R-3m", "share_of_atoms": 0.2, "formation_energy_eV_per_atom": -3.253, "structure_is_from": "the Materials Project"}, {"formula": "Cr2O3", "space_group": "R-3c", "share_of_atoms": 0.192, "formation_energy_eV_per_atom": -2.375, "structure_is_from": "the Materials Project"}, {"formula": "SrMgP2O7", "space_group": "P2_1/c", "share_of_atoms": 0.085, "formation_energy_eV_per_atom": -2.999, "structure_is_from": "the Materials Project"}, {"formula": "P", "share_of_atoms": 0.015}], "energy_above_that_mixture_meV_per_atom": 30}, "notes_on_the_results": {"notes": ["DFT reaches this structure both by itself and after a learned potential has taken the relaxation's first steps. No distortion of lower symmetry was looked for, except any that an order of spins or orbitals brings, so the crystal may be unstable against one.", "Through its 8 O, Sr shares a face with 1 Cr, edges with 2 Sr, 2 Mg and 1 P, and corners with 1 Cr and 6 P. Through its 6 O, Mg shares edges with 2 Sr, 1 Mg and 1 P, and corners with 4 Cr and 4 P. Through its 6 O, Cr shares a face with 1 Sr, edges with 1 Cr and 1 P, and corners with 1 Sr, 4 Mg and 4 P. Through its 4 O, P1 shares an edge with 1 Mg, and corners with 4 Sr, 1 Mg and 2 Cr. Through its 4 O, P2 shares edges with 1 Sr and 1 Cr, and corners with 2 Sr, 3 Mg and 2 Cr.", "The formation energy is relative to fcc Sr (ferromagnetic in r²SCAN, unlike the real metal; the moments lower that metal by about 8 meV per Sr atom), hcp Mg, Cr's fitted energy, black P (measured enthalpies usually start from red P or else from white P, which lies higher) and O₂'s fitted energy.", "Occupations of the d shells' natural orbitals, out of 1 for each spin, with U = 1 eV on Cr: Cr, majority 0.99 × 2, 0.98, 0.95, 0.23 and minority 0.16, 0.09, 0.06, 0.05, 0.04.", "The electrons with a U may settle in several states, and this is the lowest that a search found in this cell.", "The band gap is direct, at the zone-boundary point k = (0, 0.5, 0). Here k is in the reciprocal axes of the conventional cell."]}, "run_times": {"relaxation_and_ground_state": ["The learned potential PET-OMat, first guess at the structure, which DFT may not use (26 atoms): 13 s on 4 vCPUs (Intel Xeon).", "r²SCAN+U single point, 29 runs (spin-polarised): from 8 s (26 atoms, 36 k-points, light settings) to 70 s (26 atoms, 140 k-points) on 16 vCPUs (AMD EPYC), summing to 8.6 min.", "r²SCAN+U search for the lowest filling of the orbitals, 3 runs (26 atoms, 12 k-points, spin-polarised, light settings): 22 to 47 s each on 4 vCPUs (AMD EPYC), summing to 1.9 min.", "r²SCAN+U relaxation, 3 runs (26 atoms, spin-polarised): from 23 s (24 k-points, 6 steps) to 46 s (36 k-points, 7 steps) on 16 vCPUs (AMD EPYC), summing to 97 s.", "r²SCAN+U single point with band energies, 3 runs (26 atoms, 140 k-points, spin-polarised): from 61 s (bands at 15 k-points) to 1.9 min (bands at 147 k-points) on 16 vCPUs (AMD EPYC), summing to 4.1 min.", "Together these used 4.0 vCPU-hours."]}}